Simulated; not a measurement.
{"formula": "BaIn2O4", "space_group": "P2_1/m", "property": "point defect", "of": {"defect": "Cl on O's site", "site": ["O", "2e", 0.0396, 0.25, 0.6946]}, "method": {"name": "HSE06 supercell at one k-point, with the atoms held where r²SCAN left them after a search in PBEsol, and corrected for its size", "program": "VASP 6.6.1, with our DFT code for the band gap and the permittivities, and pydefect 0.10.1 for the correction"}, "notes": ["Only the nearest neighbours are listed, so longer bonds may be left out.", "The remaining notes are on the crystal's structure and ground state.", "The gap in r²SCAN is typically 20 to 30% too narrow, by our tests."], "caution": "Some of these results are doubtful; see the notes after them.", "structure": {"cell": {"a": 6.379, "b": 4.352, "c": 8.09, "beta": 101.19}, "sites": [["Ba", "2e", 0.2315, 0.25, 0.4267], ["In", "2e", 0.3457, 0.25, 0.8684], ["In", "2e", 0.8442, 0.25, 0.8883], ["O", "2e", 0.0396, 0.25, 0.6946], ["O", "2e", 0.1454, 0.25, 0.0702], ["O", "2e", 0.5593, 0.25, 0.6895], ["O", "2e", 0.6376, 0.25, 0.0693]], "relaxed_in": "r²SCAN", "starting_structure": "a calculated one from the Open Quantum Materials Database"}, "values": {"host_band_gap_eV": 3.7, "stable_charges": [1, 0], "transition_levels": [{"charges": "+1/0", "above_valence_band_eV": 3.67, "below_conduction_band_eV": 0.03, "kind": "shallow donor"}]}, "ground_state": {"method": "r²SCAN", "program": "our DFT code", "energy_above_hull_meV_per_atom": 0, "magnetic_order": "none"}, "notes_on_the_results": {"notes": ["Charges from +1 to −1 were calculated, in a supercell of 70 atoms whose images lie 10.2 Å apart. There, at one mean-value k-point, away from Γ, VASP relaxed twelve defect structures with PBEsol, and then, with r²SCAN, the best at each charge that the defect held. A relaxation stops, often at its first step in the second functional, once it is predicted to gain under 4 meV more in the first or 8 meV in the second, and that gain is counted. One that runs out of steps may have up to 50 meV left. The size correction (after Kumagai and Oba) uses a static permittivity of 10.5 to 13.6 by axis. Of three sites it is on the one that is lowest at a charge of +1, by 0.07 and 1.68 eV in PBEsol. Its other charges were started only there, and on another site its levels may differ. Of the four sites that O has, only three were calculated.", "VASP then ran HSE06 on two of the defect's structures and on the perfect cell, with the atoms held. Those are the states that were stable in r²SCAN or might become so, and the hybrid hasn't tested any other charge. The valence-band top is the perfect cell's highest level, moved by r²SCAN's step from its k-point to the true top, and the gap of 3.7 eV is HSE06's by our DFT code.", "As the Fermi level rises through the gap, the defect's charge goes from +1 to 0. (+1/0) is shallow: no deeper state of its electron was found, and a hydrogen-like model with a calculated band mass of 0.34 free-electron masses binds it by roughly 0.03 eV. No negative state was found to be stable in the gap.", "Counting from the valence-band top, the study from r²SCAN's energies, in the same gap, has (+1/0) shallow, about 0.03 eV from the conduction-band bottom by a hydrogen-like model.", "At a charge of +1, it has 2 In at 2.56 to 2.63 Å and 3 Ba at 2.87 to 3.02 Å, where O had 2 In at 2.18 Å and 3 Ba at 2.69 to 2.83 Å, and lies 0.3 Å off the site.", "In HSE06 some of the charge is in a band at a charge of 0, so that state is left out.", "At a charge of −1 the extra electrons spread widely from each of the search's usual starting structures that settled in PBEsol, whose conduction band lies too low. So four distorted starting structures were relaxed again at a k-point where that band lies 0.61 eV higher. None gave a settled structure with those electrons localised in the gap. A DX centre isn't ruled out.", "These further numbers aren't settled. A state at a charge of 0 isn't counted, since some of the charge is in a band. If it is counted, then by HSE06's own states, at +1 and 0, (+1/0) lies 0.46 eV inside the conduction band. The energy of so spread an electron depends on the cell. At its one k-point, the perfect crystal's lowest empty level lies 0.70 eV above the conduction-band bottom, and the electron gains up to 0.12 eV by exchange with itself.", "A shallow level's depth isn't the hybrid's own, since the model takes its mass and permittivity from the study in r²SCAN. HSE06 often makes so wide a gap too narrow, by a few tenths of an eV or, in the widest, by over 2 eV, so levels may lie further from one edge or both than is given, and one just inside the true gap may be missed."], "on_the_method": {"known_error": "Twenty donors' levels were 0.13 eV from measured ones on average, but the eight deeper than 0.1 eV were 0.3 off and the worst 1.2."}}, "run_times": {"this_property": ["Our DFT code, r²SCAN single point (14 atoms, 48 k-points): 9 s on 4 vCPUs (AMD EPYC).", "Our DFT code, HSE06 single point with band energies (14 atoms, 50 k-points, bands at 1 k-point): 73 s on 16 vCPUs (AMD EPYC).", "Our DFT code, r²SCAN single point with band energies (14 atoms, 80 k-points, bands at 4 k-points): 11 s on 4 vCPUs (AMD EPYC).", "Our DFT code, r²SCAN DFPT Γ-point phonons, permittivity and Born charges with their ground state (14 atoms, 72 k-points, further k-points of its own for the field's response): 38 s on 16 vCPUs (AMD EPYC).", "pydefect, finite-size charge corrections, 16 runs: 2 to 3 s each on 4 vCPUs (AMD EPYC), summing to 36 s.", "Its runs, timed or not, include those on the perfect crystal, and the semilocal search for the defect's structures."]}}